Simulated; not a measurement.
{"formula": "AgPuRuO6", "space_group": "C2/c", "property": "Mössbauer parameters", "of": {"nucleus": "99Ru"}, "method": {"name": "r²SCAN", "program": "dft", "known_error": "In our tests its isomer shifts missed 11 measured ones by 0.06 mm/s on average, of a range of 1.9."}, "notes": ["The parameters are for atoms at rest. Velocities are for the γ ray of 89.4 keV. They are calculated without the U, on the structure and in the magnetic order that r²SCAN+U gave. The coupling is eQVzz, for the excited level's tabulated quadrupole moment Q of +231 mb (Stone, IAEA, INDC(NDS)-0833, 2021).", "The hyperfine field rests on the calculated magnetic order, leaves out its orbital and dipolar parts, which can be as large, and isn't given as a value. In our tests on two oxides, with parallel spins, it was 0.9 and 2.9 times the measured one.", "The isomer shift is against Ru metal, from the density at the nucleus by a straight line that is fitted to the measured shifts of 11 sites. Four of those are complex ions, which we calculated in salts of our own choice. We haven't compared this nucleus's calculated couplings with measured ones.", "Spin–orbit coupling is left out, which can move the gradients at and beside Pu. In our tests it moved some heavy elements' by next to nothing, and Bi's in Bi₂Se₃ by over half.", "The gradients are those of the magnetic state, whose order, uneven filling of the orbitals or slight distortion can give a site a gradient or an asymmetry that the structure's symmetry forbids.", "The gradient at Ru depends on how its open d shell is filled, which spin–orbit coupling, left out here, can change. In our tests on four salts of Fe with nearly degenerate d orbitals, the splittings were mostly 1.6 to 3 times too large.", "The remaining notes are on the crystal's structure and ground state.", "The magnetic orders were compared without spin–orbit coupling, which is strong on Ru, and can change which is lowest.", "r²SCAN+U can choose the wrong magnetic order, or give one to a crystal that really has none."], "caution": "The crystal's structure or ground state is in some doubt; see the notes after the results.", "structure": {"cell": {"a": 5.165, "b": 9.941, "c": 9.347, "beta": 90.61}, "sites": [["Ag", "4a", 0, 0, 0], ["Pu", "4e", 0, 0.3013, 0.25], ["Ru", "4e", 0, 0.6242, 0.25], ["O", "8f", 0.1583, 0.49, 0.3604], ["O", "8f", 0.1795, 0.2213, 0.8576], ["O", "8f", 0.2017, 0.1446, 0.3722]], "relaxed_in": "r²SCAN+U (U = 1 eV on Pu)", "starting_structure": "a calculated one from the Alexandria database"}, "values": {"sites": {"Ru": {"isomer_shift_mm_per_s": 0.01, "quadrupole_coupling_mm_per_s": -0.32, "Vzz_1e21_V_per_m2": -4.17, "asymmetry": 0.09, "Vzz_axis": "towards a neighbouring O", "contact_hyperfine_field_T": null}}}, "ground_state": {"method": "r²SCAN+U", "program": "dft", "energy_above_hull_meV_per_atom": 90, "magnetic_order": "antiferromagnetic"}, "notes_on_the_results": {"notes": ["At Ru the calculation gives a contact hyperfine field of size 39.7 T.", "By Löwdin's projections, Ru's d orbitals hold 6.03 electrons, and dxy + dx²−y² − (dxz + dyz)/2 − dz² is −0.02, with z along the axis of Vzz. These counts move charge from anions to cations, so they compare only between sites with like neighbours, and to about 0.03 electron. A positive imbalance makes Vzz more positive, but uneven p orbitals, which aren't counted, often outweigh it.", "The remaining notes are on the crystal's structure and ground state.", "The crystal's relaxation began in space group P-31c with 18 atoms in the primitive cell, and didn't keep that symmetry.", "The ground state's moments on plutonium are the spins alone, without the orbital moments that spin–orbit coupling brings. The real moments on plutonium, and their order, may be quite different, or they may vanish.", "The electrons with a U may settle in several states, and this is the lowest that a search found in this cell. An order of f orbitals can distort a crystal far more here than it really does.", "The ground state's band edges weren't searched for again with spin–orbit coupling, so its gap with that may be too wide.", "The crystal has moments on Ru, which has no U, and in our tests on such compounds so narrow a gap in r²SCAN+U was typically a seventh of HSE06's."]}, "run_times": {"this_property": ["r²SCAN single point, 3 runs (36 atoms, spin-polarised): from 3.5 min (24 k-points) to 7.4 min (80 k-points) on 16 vCPUs (Intel Xeon), summing to 16 min.", "r²SCAN single point with electric field gradients (36 atoms, 80 k-points, spin-polarised): 5.5 min on 16 vCPUs (Intel Xeon).", "Together these used 5.8 vCPU-hours."]}}